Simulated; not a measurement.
{"formula": "Zr5AgSn3", "space_group": "P6_3/mcm", "property": "surface energy and work function", "of": {"face": "(0 0 0 1)", "terminations": ["ZrAg (out of Zr2Ag), with Zr3Sn3 at 1.48 Å beneath it as cut", "Zr (out of Zr2Ag), with Zr3Sn3 at 1.48 Å beneath it as cut"]}, "method": {"name": "r²SCAN on a slab", "program": "dft", "known_error": "In our r²SCAN tests, work functions were 0.2 eV too low on average and up to 0.7 (37 faces of 16 crystals), and five elements' mean surface energies within 21% of measurement; compounds' are untested."}, "notes": ["The surface stress is rough: in our test on one face of a metal, it went from 0.8 to 1.9 N/m with the mesh and the thickness.", "The cut shares one plane's atoms unevenly between the two sides, and a face that ends in a whole plane can have very different values.", "The cut breaks 18.2 Zr–Sn (3.07 to 3.12 Å), 12.1 Zr–Zr (2.96 to 3.48 Å), 4.5 Zr–Ag (2.89 Å) and 1.5 Ag–Ag (2.96 Å) bonds per nm², for the two new faces together.", "The slab's two sides differ, so its energy and stress are their means, and any pair of numbers is in the order of the terminations.", "The slab is bare and stoichiometric. A learned potential (PET-OMat) chose its cut and starting positions, from which r²SCAN relaxed it, with its middle held. A reconstruction may have been missed, and no other thickness was tried.", "The values leave out spin–orbit coupling."], "values": {"mean_surface_energy_J_per_m2": 1.55, "work_function_eV": [3.49, 3.35], "mean_tensile_surface_stress_averaged_over_directions_N_per_m": 1.4, "outer_atoms_move_out_from_slab_middle_A": [{"Zr": -0.27, "Ag": -0.07}, {"Zr": -0.26}]}, "structure": {"cell": {"a": 8.735, "c": 5.925}, "sites": [["Zr", "4d", "1/3", "2/3", 0], ["Zr", "6g", 0.2843, 0, 0.25], ["Ag", "2b", 0, 0, 0], ["Sn", "6g", 0.6235, 0, 0.25]], "relaxed_in": "r²SCAN", "starting_structure": "a calculated one from the Materials Cloud three-dimensional crystals database, as copied in the data set Massive Atomic Diversity", "slab": {"atoms": 36, "thickness_A": 11.8, "surface_cell": {"a": 8.73, "b": 8.73, "gamma": 120.0}}}, "ground_state": {"method": "r²SCAN", "program": "dft", "energy_above_hull_meV_per_atom": 13, "magnetic_order": "none"}, "notes_on_the_results": {"notes": ["Another cut of this face gives 1.54 J/m², as the mean of its two sides.", "Another cut of this face gives 1.54 J/m²."]}, "run_times": {"this_property": ["The learned potential PET-OMat, first guess at the structure, which DFT may not use (18 atoms): 8 s on 4 vCPUs (AMD EPYC).", "The learned potential PET-OMat, screening and relaxations of candidate slabs, 4 runs: from 53 s (at most 112 atoms, 1 face) to 3.5 min (at most 112 atoms, 12 faces) on 16 vCPUs, summing to 6.5 min.", "r²SCAN relaxation in a fixed cell, 6 runs (cell with vacuum): from 22 s (36 atoms, 25 k-points, 5 steps) to 4.0 min (108 atoms, 12 k-points, 7 steps) on 16 vCPUs, summing to 11 min.", "r²SCAN single point, 11 runs: from 9 s (18 atoms, 539 k-points) to 4.3 min (108 atoms, 24 k-points, cell with vacuum) on 16 vCPUs, summing to 16 min.", "Together these used 8.9 vCPU-hours.", "These runs were for 6 cuts of its faces together."]}}